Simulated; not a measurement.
{"material": "3 layers of WS₂, stacked as AbA CaC AcA", "series": ["3 layers of WS₂: the stacking changes"], "method": "Plane-wave PAW DFT in VASP, with static nuclei and a dipole correction, for a free-standing stack. It's relaxed in r²SCAN+rVV10 at 380 eV and 12×12 k-points, and again in each of rev-vdW-DF2, optB86b-vdW and LDA, on that method's own lattice. The lattice is the lone layer's. HSE06-D3(BJ) gives single points on the r²SCAN+rVV10 structures, at 350 eV and 9×9 k-points. Levels are generalised Kohn–Sham ones, on the mesh and the lines of symmetry, or for HSE06 on its mesh and at the main method's edges and valleys. Spin–orbit coupling is left out unless it's named, and starts with spin were tried in r²SCAN+rVV10. Each layer's type of structure is assumed, and it may never have been made in that form. The stacking is chosen, and keeps its threefold symmetry. It needn't be the lowest. The FFT grids are set by hand, so that compared runs share them, and VASP warns wherever one is under its accurate size.", "definitions": "A stacking's letters are its planes' sites from the bottom, with capitals for the anions and a space between layers. Two layers are parallel if the sites run the same way from the first plane of each to its second. The binding energy is against the layers alone on the same lattice, per area of one interface, and a spacing is between the facing planes of atoms. The potential's step is the electrostatic potential in the vacuum above less that below, and so is positive where the dipole points up. An electron's vacuum level is that much higher below than above. The polarisation is the dipole per area, which is ε₀ times the step. The moved electrons are those that cross the middle of a gap as the layers are put together.", "known_errors": ["Against measurements, r²SCAN+rVV10's mean absolute error, as a share of their mean, is 16% for the steps of BN's and four dichalcogenides' parallel stacks of 2 to 6 layers (chiefly Wang et al., arXiv:2108.07659, and Cao et al., arXiv:2407.20303; 14 values, mostly too low; 18% in changes between like cases, with 13 of 16 the right way; mark met); 0.3% for hexagonal layers' lattice constants, against their bulk crystals' (11 values, mostly too high; 2.2% in changes between like cases, with 53 of 53 the right way; mark met); 1.6% for the distances between layers' middles, against their bulk crystals' (13 values, mostly too high; 3.4% in changes between like cases, with 67 of 67 the right way; mark met). The marks are our own, and were set beforehand.", "r²SCAN+rVV10's steps are 10% off measured ones in bilayers and 20% in thicker stacks, for BN and dichalcogenides. It puts MoS₂'s above those of WS₂, MoSe₂ and WSe₂, where the one study of all four puts it lowest.", "The LDA has no long-range dispersion. Its binding energies in an early sample of bilayers differ from r²SCAN+rVV10's by 34% (144 cases, mostly below, and 50% at worst).", "Band edges and gaps weren't checked against measurements. These methods' gaps, HSE06's included, are usually under a free layer's quasiparticle gap."], "layers": [{"layer": "WS₂", "structure": "trigonal prismatic (H)", "r²SCAN+rVV10": {"own_lattice_constant_A": 3.173, "strain_percent": 0.0, "size_of_its_own_step_V": 0.0}}], "each_layer_against_the_one_below": ["parallel", "antiparallel"], "lattice_constant_A": {"r²SCAN+rVV10": 3.173, "rev-vdW-DF2": 3.17, "optB86b-vdW": 3.168, "LDA": 3.131}, "binding_energy_meV_per_A2": {"r²SCAN+rVV10": 22.23, "LDA": 12.4}, "spacings_from_the_bottom_A": {"r²SCAN+rVV10": [3.127, 3.135], "rev-vdW-DF2": [3.051, 3.056], "optB86b-vdW": [3.069, 3.077], "LDA": [2.941, 2.946]}, "potential's_step_mV": {"r²SCAN+rVV10": 54.3, "rev-vdW-DF2": 61.1, "optB86b-vdW": 57.3, "LDA": 79.3, "HSE06-D3(BJ)": 48.7}, "methods_agree_on_its_sign": "yes", "polarisation_pC_per_m": {"r²SCAN+rVV10": 0.481, "rev-vdW-DF2": 0.541, "optB86b-vdW": 0.507, "LDA": 0.702, "HSE06-D3(BJ)": 0.431}, "rise_of_the_mean_potential_at_the_atoms_from_each_layer_to_the_next_mV": {"r²SCAN+rVV10": [60.3, -6.9], "rev-vdW-DF2": [68.2, -8.2], "rev-vdW-DF2 with spin–orbit coupling": [67.6, -8.2], "optB86b-vdW": [63.3, -7.2], "LDA": [89.8, -12.2], "HSE06": [54.0, -5.9]}, "electrons_moved_up_across_each_gap_1e12_per_cm2": {"r²SCAN+rVV10": [-1.74, 0.07]}, "gap_eV": {"r²SCAN+rVV10": 1.379, "rev-vdW-DF2": 1.199, "rev-vdW-DF2 with spin–orbit coupling": 1.104, "optB86b-vdW": 1.232, "LDA": 1.088, "HSE06": 1.792}, "valence_and_conduction_edges_against_the_vacuum_above_eV": {"r²SCAN+rVV10": [-5.391, -4.012], "rev-vdW-DF2": [-5.421, -4.223], "rev-vdW-DF2 with spin–orbit coupling": [-5.415, -4.31], "optB86b-vdW": [-5.394, -4.162], "LDA": [-5.344, -4.256], "HSE06": [-5.599, -3.807]}, "their_places": {"r²SCAN+rVV10": ["Γ, with 26%, 56% and 18% on the layers from the bottom", "0.53 of the way from Γ to K, with 16%, 52% and 33% on the layers from the bottom"], "rev-vdW-DF2 with spin–orbit coupling": ["Γ, with 26%, 56% and 17% on the layers from the bottom", "0.53 of the way from Γ to K, with 23%, 62% and 15% on the layers from the bottom"], "HSE06": ["Γ, with 26%, 56% and 18% on the layers from the bottom", "K, with 0%, 100% and 0% on the layers from the bottom"]}, "r²SCAN+rVV10_structure": {"cell_A": [[2.7482, -1.5867, 0.0], [2.7482, 1.5867, 0.0], [0.0, 0.0, 30.0]], "fractional_positions": {"S": "0.0000 0.0000 0.2392; 0.0000 0.0000 0.3435; 0.6667 0.6667 0.4477; 0.6667 0.6667 0.5521; 0.0000 0.0000 0.6566; 0.0000 0.0000 0.7609", "W": "0.3333 0.3333 0.2913; 0.0000 0.0000 0.4999; 0.6667 0.6667 0.7088"}}, "run_times": ["r²SCAN+rVV10 relaxation in VASP, 3 runs (3 atoms): 62 to 94 s each on 8 vCPUs (AMD EPYC).", "r²SCAN+rVV10 relaxation in VASP (9 atoms): 392 s on 16 vCPUs (AMD EPYC).", "r²SCAN+rVV10 single point and bands in VASP (9 atoms): 294 s on 16 vCPUs (Intel Xeon).", "rev-vdW-DF2 relaxation in VASP, 3 runs (3 to 9 atoms): 38 to 137 s each on 8 vCPUs (AMD EPYC, Intel Xeon).", "rev-vdW-DF2 single point and bands in VASP (9 atoms): 160 s on 16 vCPUs (AMD EPYC).", "rev-vdW-DF2 single point and bands with spin–orbit coupling in VASP (9 atoms): 322 s on 32 vCPUs (AMD EPYC).", "optB86b-vdW relaxation in VASP, 3 runs (3 to 9 atoms): 39 to 204 s each on 8 vCPUs (AMD EPYC, Intel Xeon).", "optB86b-vdW single point and bands in VASP (9 atoms): 117 s on 16 vCPUs (AMD EPYC).", "LDA relaxation in VASP, 3 runs (3 to 9 atoms): 26 to 183 s each on 8 vCPUs (AMD EPYC, Intel Xeon).", "LDA single point and bands in VASP (9 atoms): 109 s on 16 vCPUs (AMD EPYC).", "r²SCAN+rVV10 single points with spin in VASP (9 atoms): 458 s on 16 vCPUs (AMD EPYC).", "r²SCAN+rVV10 single points of the layers, together and alone, in VASP (9 atoms): 312 s on 16 vCPUs (AMD EPYC).", "HSE06-D3(BJ) single point in VASP (9 atoms): 4,187 s on 32 vCPUs (AMD EPYC)."]}